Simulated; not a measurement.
{"formula": "Ca4Ni3Ga", "space_group": "Pmm2", "property": "orbital make-up of the electronic states", "method": {"name": "r²SCAN, with Löwdin's projections of the states", "program": "our DFT code", "known_error": "In our tests on 61 crystals, our DFT code and VASP agreed within 0.05 eV on a centre and 1 point on a share nine times in ten, but another choice of orbitals often changes a share by 10 to 60% of itself, and typically moves a centre by 0.1 eV, or by 0.3 for an early metal's d and 0.7 for a metal's p."}, "notes": ["Our DFT code projects the states on free atoms' orbitals, made orthogonal by Löwdin's method, and our own script averages over energy, so counts and shares are approximate.", "A shell's centre is the mean energy of the middle 80% of its filled states, over all its element's atoms, and its marks are the means around their 10% and 90% points. Its count includes its share of the bonds, so a formally empty shell has one too.", "Energies are from the Fermi level, and states are counted down to −12 eV, or −17 for Ga 4s and Ga 4p. A shell may have gaps between its marks, so its centre is a mean and needn't be a level. Weight in a distant band can pull a mark far out, and the centre too.", "Densities of states are of both spins, and are converged to about 5%, except beside narrow peaks and in dips. Those at the Fermi level are averaged over about 0.1 eV, so beside a steep edge they take in its tail.", "The rest of the states lies in shells that aren't named, such as most elements' outer s, or in no orbital, as between the atoms. Most metals' empty p shells aren't projected on, so their neighbours' counts and shares take in part of that weight.", "The empty d shell of Ca is projected on for the shares, and not for the counts.", "The d shell of Ca is wide enough to take in part of the neighbours' states, so its weight at the Fermi level can be too high."], "values": {"filled_shells": {"Ni 3d": {"electrons_per_atom": 9.1, "centre_eV": -1.64, "lower_mark_eV": -2.6, "upper_mark_eV": -0.8}, "Ga 4s": {"electrons_per_atom": 1.6, "centre_eV": -6.37, "lower_mark_eV": -7.5, "upper_mark_eV": -2.2}, "Ga 4p": {"electrons_per_atom": 3.1, "centre_eV": -2.03, "lower_mark_eV": -3.5, "upper_mark_eV": -0.4}}, "states_at_the_fermi_level_per_eV_per_atom": 0.6, "mean_states_per_eV_per_atom_in_ranges_from_the_fermi_level": {"−1.5 to 0 eV": 1.29, "−0.3 to 0 eV": 0.53, "0 to 0.3 eV": 0.68, "0 to 1.5 eV": 0.7}, "shares_at_the_fermi_level_percent": {"Ni 3d": 35, "Ca 3d": 26, "Ga 4p": 15, "the rest": 22}, "states_at_the_fermi_level_per_eV_per_atom_of_its_element": {"Ca 3d": 0.32, "Ni 3d": 0.57, "Ga 4s": 0.022, "Ga 4p": 0.75}}, "structure": {"cell": {"a": 4.115, "b": 4.313, "c": 10.38}, "sites": [["Ca", "1a", 0, 0, 0], ["Ca", "1b", 0, 0.5, 0.4935], ["Ca", "1c", 0.5, 0, 0.6971], ["Ca", "1d", 0.5, 0.5, 0.2204], ["Ni", "1a", 0, 0, 0.3116], ["Ni", "1b", 0, 0.5, 0.7989], ["Ni", "1c", 0.5, 0, 0.3999], ["Ga", "1d", 0.5, 0.5, 0.9045]], "relaxed_in": "r²SCAN", "starting_structure": "a calculated one from the Alexandria database"}, "ground_state": {"method": "r²SCAN", "program": "our DFT code", "energy_above_hull_meV_per_atom": 56, "magnetic_order": "none"}, "notes_on_the_results": {"notes": ["Within 1.5 eV of the Fermi level the density of states, per eV and atom and averaged over about 0.1 eV, is highest (3.29) at the lower end of that range. Within 1.5 eV of the Fermi level it is lowest (0.49) at −0.20 eV."]}, "run_times": {"this_property": ["Our DFT code, r²SCAN single point with density of states, 2 runs (8 atoms, 288 k-points, 1,680-point k-mesh for the density of states): 35 to 38 s each on 16 vCPUs (AMD EPYC).", "Of these, the runs added for the analysis of the shells (methods run: r²SCAN) used 10 vCPU-minutes.", "Of these, the runs added for the analysis of the Fermi level (methods run: r²SCAN) used 9.3 vCPU-minutes.", "A calculation may also rest on runs that weren't added for it."]}}